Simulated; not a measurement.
{"formula": "C12H12ClFN2O3", "space_group": "P-1", "property": "refractive index and optical absorption", "method": {"name": "r²SCAN+rVV10 by independent particles, moved to HSE06's gap, without excitons, local fields, phonons or spin–orbit coupling", "program": "dft", "known_error": "In our tests on three crystals of molecules or rare-gas atoms the refractive index was 6 to 9% too high, partly because their relaxed cells are denser than the measured ones."}, "notes": ["Local fields, which are strong in a molecule or a molecular ion, would lower the index most along its bonds, and can halve the birefringence, though they hardly changed a carbonate's.", "The onsets rest on HSE06's gap, which is too narrow in such crystals, and leave out excitons, which lower a real edge and so take back much of that error, or reverse it. In our two tests, that gap lay 0.3 and 0.4 eV above the measured edge of absorption.", "Coordinates of k are in the reciprocal axes of the conventional cell.", "The remaining notes are on the crystal's structure and ground state.", "In a crystal of molecules, the gap in r²SCAN+rVV10 was typically 35 to 45% narrower than by G₀W₀ in our tests."], "structure": {"cell": {"a": 4.221, "b": 8.924, "c": 16.353, "alpha": 96.91, "beta": 91.2, "gamma": 98.24}, "sites": [["C", "2i", 0.002, 0.2201, 0.2327], ["C", "2i", 0.0984, 0.6718, 0.453], ["C", "2i", 0.1148, 0.7817, 0.8478], ["C", "2i", 0.1346, 0.8918, 0.721], ["C", "2i", 0.2051, 0.3759, 0.8034], ["C", "2i", 0.2402, 0.4603, 0.6571], ["C", "2i", 0.3241, 0.8195, 0.469], ["C", "2i", 0.363, 0.8931, 0.8799], ["C", "2i", 0.3569, 0.4703, 0.7432], ["C", "2i", 0.3719, 0.4043, 0.8887], ["C", "2i", 0.3831, 1.0032, 0.752], ["C", "2i", 0.4981, 1.0034, 0.8323], ["H", "2i", 0.0062, 0.6953, 0.8838], ["H", "2i", 0.1058, 0.3304, 0.507], ["H", "2i", 0.1994, 0.9165, 0.4621], ["H", "2i", 0.2161, 0.5731, 0.4605], ["H", "2i", 0.3369, 0.327, 0.3278], ["H", "2i", 0.304, 0.9107, 0.1435], ["H", "2i", 0.4243, 0.8325, 0.5319], ["H", "2i", 0.3976, 0.524, 0.9143], ["H", "2i", 0.3907, 0.6301, 0.1149], ["H", "2i", 0.455, 0.8926, 0.9423], ["H", "2i", 0.5204, 0.8217, 0.4265], ["H", "2i", 0.4849, 0.0884, 0.7142], ["O", "2i", 0.0196, 0.3414, 0.6322], ["O", "2i", 0.0377, 0.7156, 0.2116], ["O", "2i", 0.3446, 0.5547, 0.6114], ["N", "2i", 0.2533, 0.3281, 0.2685], ["N", "2i", 0.3998, 0.4275, 0.2256], ["Cl", "2i", 0.155, 0.2958, 0.9596], ["F", "2i", 0.0117, 0.8897, 0.6437]], "relaxed_in": "r²SCAN+rVV10", "starting_structure": "a measured one from the Crystallography Open Database"}, "values": {"refractive_index_at_long_wavelengths": 1.81, "electronic_permittivity": 3.34, "refractive_index_at_589_nm": 1.93, "refractive_index_at_589_nm_by_polarisation": {"at 43° from a": 1.51, "at 14° from c": 1.81, "at 49° from a": 2.46}, "birefringence_at_long_wavelengths": 0.658, "birefringence_at_589_nm": 0.943, "abbe_number": 5.8, "onset_of_direct_absorption_at_1_per_μm_eV": 2.98, "onset_above_band_gap_eV": 0.11, "onset_of_direct_absorption_at_10_per_μm_eV": 2.98, "direct_absorption_at_589_nm_per_μm": 0, "efficiency_of_an_ideal_solar_cell_0.5_μm_thick_by_direct_absorption_percent": 4.7}, "ground_state": {"method": "r²SCAN+rVV10", "program": "dft", "energy_above_hull_meV_per_atom": 325, "magnetic_order": "none"}, "notes_on_the_results": {"notes": ["Every transition is moved up by 0.70 eV, which makes the least direct gap 2.98 eV, as in HSE06. The band gap in HSE06 is 2.87 eV, and without phonons nothing is absorbed between the two.", "The transition across r²SCAN+rVV10's least direct gap, at the zone-boundary point k = (0.5, −0.5, 0), is allowed: its Kane energy 2|p|²/m is 1.33 eV, as a mean over polarisations. Several states lie at each end, and the Kane energy is summed over those at one end.", "Some polarisation reaches 1 per μm at 2.98 eV, and at 4.18 eV all of them do, a spread of 1.21 eV. The first polarisation lies at 44° from a and the last at 50° from a, 12° apart.", "Up to 10 eV, the mean ε₂, smoothed by 0.1 eV, has 5 peaks, of which the lowest in energy and the most prominent are 4.9 at 3.1 eV, 1.9 at 5.4 eV, 2.6 at 6.5 eV and 1.5 at 8.9 eV.", "The mean indices, the absorption, its onsets and the efficiency are from n and k averaged over the three principal polarisations, whose permittivities are the eigenvalues of the complex tensor. The electronic permittivity is the mean of those eigenvalues in the static limit, and so needn't be the mean index squared.", "Sunlight (AM1.5G) offers 2.6 mA/cm² above the band gap of 2.87 eV, of which a film 500 nm thick on a mirror, with no reflection at its front, absorbs 2.0 by direct transitions. With only the radiative loss of a perfect absorber with that gap, a film's efficiency would be 4.7%.", "The remaining notes are on the crystal's structure and ground state.", "Its volume ends 9% smaller than in the measured structure from which it began. The calculation leaves out thermal and zero-point expansion."]}, "run_times": {"this_property": ["HSE06 single point with band energies (62 atoms, 20 k-points, bands at 6 k-points): 53 s on 32 vCPUs (Intel Xeon).", "r²SCAN+rVV10 single point with independent-particle optics (62 atoms, 32 k-points, 250 bands, k·p interpolation between the k-points): 56 s on 16 vCPUs (Intel Xeon).", "r²SCAN+rVV10 single point with independent-particle optics (62 atoms, 32 k-points, 1 k-point for the optics, 80 empty bands): 35 s on 16 vCPUs (Intel Xeon).", "Together these used 53 vCPU-minutes."]}}